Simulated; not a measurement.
{"formula": "Sr2Sb2O2S3", "space_group": "C2/m", "property": "surface energy and band edges", "of": {"face": "(0 1 0)", "termination": "S (out of Sr2Sb2O2S3), with Sr2Sb2O2S2 (out of Sr2Sb2O2S3) at 1.95 Å and Sr2Sb2O2S3 at 3.91 Å beneath it as cut"}, "method": {"name": "r²SCAN on a slab", "program": "dft"}, "notes": ["The cut isn't flat, but goes round some atoms.", "The cut breaks 7.9 Sb–S (2.71 to 2.84 Å), 7.9 Sr–S (3.23 to 3.33 Å) and 3.9 Sr–O (2.45 Å) bonds per nm², for the two new faces together.", "The slab is bare and stoichiometric. A learned potential (PET-OMat) chose its cut and starting positions, from which r²SCAN relaxed it, with its middle held.", "The values leave out spin–orbit coupling.", "The remaining notes are on the crystal's structure and ground state.", "The gap in r²SCAN is typically 20 to 30% too narrow, by our tests."], "caution": "Some of these results are doubtful; see the notes after them.", "structure": {"cell": {"a": 13.006, "b": 3.904, "c": 9.479, "beta": 124.6}, "sites": [["Sr", "4i", 0.0933, 0, 0.3881], ["Sb", "4i", 0.3079, 0, 0.8576], ["O", "4i", 0.3151, 0, 0.6581], ["S", "2a", 0, 0, 0], ["S", "4i", 0.3661, 0, 0.2988]], "relaxed_in": "r²SCAN", "starting_structure": "a calculated one, made by putting other elements into a structure from the Materials Project or the Crystallography Open Database and relaxing it with the learned potential PET-OMat", "slab": {"atoms": 81, "thickness_A": 17.6, "surface_cell": {"a": 9.48, "b": 10.91, "gamma": 78.9}}}, "values": {"surface_energy_J_per_m2": null, "ionisation_energy_eV": null, "electron_affinity_eV": null}, "ground_state": {"method": "r²SCAN", "program": "dft", "energy_above_hull_meV_per_atom": 5, "magnetic_order": "none"}, "notes_on_the_results": {"notes": ["More than 3.5 Å below the face, neighbouring atoms move 0.6 Å against each other as the slab relaxes, so it may no longer be a piece of this crystal. So its figures are unreliable, and none is given as a value."], "on_the_method": {"known_error": "None applies, since it gives no value."}}, "run_times": {"this_property": ["The learned potential PET-OMat, first guess at the structure, which DFT may not use (9 atoms): 12 s on 4 vCPUs (AMD EPYC).", "The learned potential PET-OMat, screening and relaxations of candidate slabs, 3 runs (at most 128 atoms): from 58 s (1 face) to 4.8 min (14 faces) on 16 vCPUs (AMD EPYC), summing to 7.2 min.", "r²SCAN relaxation in a fixed cell, 9 runs (cell with vacuum): from 11 s (18 atoms, 10 k-points, 7 steps) to 2.4 min (81 atoms, 16 k-points, 5 steps) on 16 vCPUs, summing to 9.0 min.", "r²SCAN single point, 7 runs: from 9 s (9 atoms, 72 k-points) to 47 s (36 atoms, 4 k-points, cell with vacuum) on 4 vCPUs (Intel Xeon), summing to 2.9 min.", "r²SCAN single point, 9 runs: from 19 s (27 atoms, 18 k-points, cell with vacuum) to 3.6 min (81 atoms, 30 k-points, cell with vacuum) on 16 vCPUs, summing to 8.0 min.", "r²SCAN single point with band energies, 4 runs (cell with vacuum): from 46 s (27 atoms, 18 k-points, bands at 32 k-points) to 4.0 min (81 atoms, 30 k-points, bands at 14 k-points) on 16 vCPUs (Intel Xeon), summing to 8.5 min.", "r²SCAN single point with band energies, 2 runs (9 atoms, bands at 1 k-point): 10 s (54 k-points) and 12 s (81 k-points) on 4 vCPUs (Intel Xeon).", "HSE06 single point with band energies (9 atoms, 81 k-points, bands at 3 k-points): 10 s on 16 vCPUs (AMD EPYC).", "HSE06 single point, 3 runs (cell with vacuum): from 40 s (18 atoms, 8 k-points) to 3.9 min (54 atoms, 6 k-points) on 16 vCPUs (Intel Xeon), summing to 5.5 min.", "Together these used 10 vCPU-hours.", "These runs were for 4 cuts of its faces together."]}}